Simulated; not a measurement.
{"formula": "La3GaSn2", "space_group": "Pnma", "property": "Mössbauer parameters", "of": {"nucleus": "119Sn"}, "method": {"name": "r²SCAN", "program": "dft", "known_error": "In our tests its isomer shifts missed 27 measured ones by 0.12 mm/s on average, and its splittings were typically a quarter off, and too large for tin(II)."}, "notes": ["The parameters are for atoms at rest. Velocities are for the γ ray of 23.87 keV. The splitting has the sign of eQVzz, for the excited level's tabulated quadrupole moment Q of −132 mb (Stone, IAEA, INDC(NDS)-0833, 2021). A site's number counts its element's sites in the structure's order.", "The hyperfine field rests on the calculated magnetic order, leaves out its orbital and dipolar parts, and isn't given as a value. At Sb in Pd₂MnSb it was 15% too large (Phys. Rev. C 13, OSTI 7362589).", "The isomer shift is against CaSnO₃ or SnO₂, from the density at the nucleus by a straight line that is fitted to the measured shifts of 27 sites. How well it ranks similar crystals hasn't been tested.", "Spin–orbit coupling is left out, which can move the gradients at and beside Sn. In our tests it moved some heavy elements' by next to nothing, and Bi's in Bi₂Se₃ by over half.", "The gradients are those of the magnetic state, whose order, uneven filling of the orbitals or slight distortion can give a site a gradient or an asymmetry that the structure's symmetry forbids.", "Where the asymmetry is near 1, the signs and Vzz's axis say little."], "caution": "The crystal's structure or ground state is in some doubt; see the notes after the results.", "structure": {"cell": {"a": 12.922, "b": 4.563, "c": 12.655}, "sites": [["La", "4c", 0.0538, 0.25, 0.1191], ["La", "4c", 0.2089, 0.25, 0.7976], ["La", "4c", 0.3808, 0.25, 0.0581], ["Ga", "4c", 0.1372, 0.25, 0.3594], ["Sn", "4c", 0.3052, 0.25, 0.5001], ["Sn", "4c", 0.4804, 0.25, 0.8134]], "relaxed_in": "r²SCAN", "starting_structure": "a calculated one from the Alexandria database"}, "values": {"sites": {"Sn1": {"isomer_shift_mm_per_s": 1.9, "quadrupole_splitting_mm_per_s": -1.2, "Vzz_1e21_V_per_m2": 13.7, "asymmetry": 0.6, "Vzz_axis": "towards a neighbouring Ga", "contact_hyperfine_field_T": null}, "Sn2": {"isomer_shift_mm_per_s": 1.89, "quadrupole_splitting_mm_per_s": 1.17, "Vzz_1e21_V_per_m2": -12.6, "asymmetry": 0.91, "Vzz_axis": "at 88° to its shortest bond (to Ga)", "contact_hyperfine_field_T": null}}, "mean_isomer_shift_mm_per_s": 1.9}, "ground_state": {"method": "r²SCAN", "program": "dft", "energy_above_hull_meV_per_atom": 75, "magnetic_order": "antiferromagnetic"}, "notes_on_the_results": {"notes": ["At Sn1 the calculation gives a contact hyperfine field of size 3.8 T.", "At Sn2 the calculation gives a contact hyperfine field of size 3.4 T.", "By Löwdin's projections, Sn1's valence shell holds 1.36 s and 3.08 p electrons, of which the p orbital along the axis of Vzz holds 0.88 electrons, and the two across it 1.10 each on average; Sn2's valence shell holds 1.29 s and 2.92 p electrons, of which the p orbital along the axis of Vzz holds 1.10 electrons, and the two across it 0.91 each on average. These counts move charge from anions to cations, so they compare only between sites with like neighbours, and to about 0.03 electron. In our tests such counts followed large changes of a gradient, but not always those of about 10%. In a few test crystals an s electron was worth about +3.6 mm/s of shift, and a p electron −0.4.", "The remaining notes are on the crystal's structure and ground state.", "DFT often gives a metal weak moments that the real one lacks, so this one's may not be real."]}, "run_times": {"this_property": ["r²SCAN single point with electric field gradients, 2 runs (24 atoms, spin-polarised): 5.7 min (126 k-points) and 13 min (264 k-points) on 16 vCPUs (Intel Xeon).", "r²SCAN single point (24 atoms, 126 k-points, spin-polarised): 5.6 min on 16 vCPUs (Intel Xeon).", "Together these used 6.5 vCPU-hours."]}}